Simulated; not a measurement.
{"formula": "Ag7Au2Al2", "space_group": "C2/m", "property": "relaxed structure and formation energy", "method": {"name": "r²SCAN", "program": "dft", "known_error": "On alloys and other crystals with few anions or none in our tests, it missed measured formation enthalpies by 0.05 eV per atom and volumes by 1.5% on average. Its competing phases and elements may have used any of our builds. Put on one zero, their energies agreed within 0.13 meV per atom in nine of ten, but about one magnetic run in fifty ended in another state."}, "notes": ["A learned potential took the relaxation's first steps, and DFT finished it. No distortion of lower symmetry was looked for, except any that an order of spins or orbitals brings, so the crystal may be unstable against one.", "The values with spin–orbit coupling rest on a further run, with no atom moved. All the others leave it out.", "The hull is built from a list of measured and predicted phases of these elements, in the same method. Most of those were relaxed by a learned potential and then loosely by DFT, which in a few left the potential's cell as it was.", "In our tests the cohesive energies of 22 transition metals missed by 0.4 eV per atom on average, and a compound carries its elements' errors in proportion.", "The states at the Fermi level are averaged over about 0.1 eV.", "A label such as Ag1 counts that element's sites, in the structure's order.", "The formation energy is relative to fcc Ag, fcc Au and fcc Al.", "Our list of phases has no other structure of this formula, so none was compared."], "values": {"formation_energy_eV_per_atom": -0.081, "energy_above_hull_meV_per_atom": 74, "cohesive_energy_eV_per_atom": 3.18, "band_gap_eV": 0.0, "states_at_fermi_level_per_eV_per_atom": 0.26, "unenhanced_sommerfeld_coefficient_mJ_per_K2_per_mol_of_atoms": 0.62, "density_g_per_cm3": 10.52, "volume_Å3_per_atom": 17.25, "magnetic_order": "none", "formation_energy_with_spin_orbit_eV_per_atom": -0.088, "band_gap_with_spin_orbit_eV": 0.0, "states_at_fermi_level_with_spin_orbit_per_eV_per_atom": 0.26, "dimensions_of_bonding": 3, "is_polar": false, "nearest_neighbours_Å": {"Ag–Al": 2.65, "Au–Al": 2.66, "Ag–Ag": 2.83}, "neighbours": {"Ag1": "10 Ag (4 at 2.83, 2 at 2.86 and 4 at 2.90 Å)", "Ag2": "3 Al (1 at 2.73, 1 at 2.76 and 1 at 3.03 Å), 5 Ag (2 at 2.83, 1 at 2.86 and 2 at 2.92 Å) and 4 Au (2 at 3.02 and 2 at 3.04 Å)", "Ag3": "1 Al at 2.65 Å, 9 Ag at 2.83 to 3.09 Å and 1 Au at 3.06 Å", "Au": "4 Al (2 at 2.66 and 2 at 2.69 Å), 2 Au at 2.79 Å and 6 Ag (2 at 3.02, 2 at 3.04 and 2 at 3.06 Å) [distorted cuboctahedron]", "Al": "5 Ag at 2.65 to 3.03 Å and 4 Au (2 at 2.66 and 2 at 2.69 Å)"}, "shortest_distances_of_other_pairs_Å": {"Al–Al": 3.32}, "lowest_mixture_of_other_formulas": [{"formula": "Ag8Au", "space_group": "I4/mmm", "share_of_atoms": 0.654, "formation_energy_eV_per_atom": -0.03, "structure_is_from": "Alexandria"}, {"formula": "AuAl2", "space_group": "Fm-3m", "share_of_atoms": 0.273, "formation_energy_eV_per_atom": -0.483, "structure_is_from": "the Materials Project"}, {"formula": "Ag3Au", "space_group": "Pm-3m", "share_of_atoms": 0.073, "formation_energy_eV_per_atom": -0.059, "structure_is_from": "the Materials Project"}], "energy_above_that_mixture_meV_per_atom": 74}, "structure": {"cell": {"a": 5.577, "b": 8.161, "c": 8.35, "beta": 92.55}, "sites": [["Ag", "2a", 0, 0, 0], ["Ag", "4i", 0.2507, 0, 0.709], ["Ag", "8j", 0.1244, 0.3104, 0.8562], ["Au", "4h", 0, 0.2543, 0.5], ["Al", "4i", 0.2278, 0, 0.3782]], "relaxed_in": "r²SCAN", "before_relaxation": {"source": "a calculated one from the Alexandria database", "space_group": "C2/m", "cell": {"a": 5.563, "b": 8.218, "c": 8.593, "beta": 91.05}, "sites": [["Ag", "2a", 0, 0, 0], ["Ag", "4i", 0.2472, 0, 0.7068], ["Ag", "8j", 0.1254, 0.3121, 0.8564], ["Au", "4h", 0, 0.2519, 0.5], ["Al", "4i", 0.2351, 0, 0.378]]}}, "notes_on_the_results": {"notes": ["No lower state came from starting with parallel spins."]}, "run_times": {"relaxation_and_ground_state": ["The learned potential PET-MAD, first guess at the structure, which DFT may not use (11 atoms): 15 s on 4 vCPUs (Intel Xeon).", "r²SCAN single point, 2 runs (11 atoms): 14 s (48 k-points, spin-polarised) and 18 s (180 k-points, light settings) on 4 vCPUs (AMD EPYC).", "r²SCAN single point, 3 runs (11 atoms): from 6 s (180 k-points, spin-polarised, light settings) to 14 s (486 k-points) on 16 vCPUs (AMD EPYC), summing to 31 s.", "r²SCAN relaxation, 2 runs (11 atoms): 22 s (240 k-points, 8 steps) and 29 s (486 k-points, 6 steps) on 16 vCPUs (AMD EPYC).", "r²SCAN single point with band energies (11 atoms, 256 k-points, bands at 320 k-points): 18 s on 16 vCPUs (AMD EPYC).", "r²SCAN single point with density of states (11 atoms, 108 k-points, 864-point k-mesh for the density of states): 12 s on 16 vCPUs (AMD EPYC).", "r²SCAN+SOC single point with density of states (11 atoms, 108 k-points, 864-point k-mesh for the density of states): 46 s on 16 vCPUs (AMD EPYC).", "Together these used 45 vCPU-minutes."]}}